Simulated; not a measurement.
{"formula": "YSc4Zn5", "space_group": "P4/mmm", "property": "surface energy and work function", "of": {"face": "(0 0 1)", "terminations": ["Zn, with Sc at 1.58 Å beneath it as cut", "Y, with Zn at 1.94 Å beneath it as cut"]}, "method": {"name": "r²SCAN on a slab", "program": "dft", "known_error": "In our r²SCAN tests, work functions were 0.2 eV too low on average and up to 0.7 (37 faces of 16 crystals), and five elements' mean surface energies within 21% of measurement; compounds' are untested."}, "notes": ["The surface stress is rough: in our test on one face of a metal, it went from 0.8 to 1.9 N/m with the mesh and the thickness.", "The cut breaks 35.1 Y–Zn (3.08 Å) and 8.8 Y–Sc (3.52 Å) bonds per nm², for the two new faces together.", "The slab's two sides differ, so its energy and stress are their means, and any pair of numbers is in the order of the terminations.", "The slab is bare and stoichiometric. A learned potential (PET-OMat) chose its cut and starting positions, from which r²SCAN relaxed it, with its middle held. A reconstruction may have been missed, and no other thickness was tried."], "values": {"mean_surface_energy_J_per_m2": 1.52, "work_function_eV": [4.3, 3.33], "mean_tensile_surface_stress_averaged_over_directions_N_per_m": 1.4, "outer_atoms_move_out_from_slab_middle_A": [{"Zn": 0.03}, {"Y": -0.1}]}, "structure": {"cell": {"a": 3.378, "c": 16.885}, "sites": [["Y", "1a", 0, 0, 0], ["Sc", "2g", 0, 0, 0.2082], ["Sc", "2g", 0, 0, 0.4027], ["Zn", "1d", 0.5, 0.5, 0.5], ["Zn", "2h", 0.5, 0.5, 0.1147], ["Zn", "2h", 0.5, 0.5, 0.3048]], "relaxed_in": "r²SCAN", "starting_structure": "a calculated one from the Alexandria database", "slab": {"atoms": 10, "thickness_A": 16.9, "surface_cell": {"a": 3.38, "b": 3.38, "gamma": 90.0}}}, "ground_state": {"method": "r²SCAN", "program": "dft", "energy_above_hull_meV_per_atom": 7, "magnetic_order": "none"}, "run_times": {"this_property": ["The learned potential PET-OMat, first guess at the structure, which DFT may not use (10 atoms): 13 s on 4 vCPUs (Intel Xeon).", "The learned potential PET-OMat, screening and relaxations of candidate slabs, 3 runs (at most 112 atoms): from 30 s (1 face) to 3.1 min (15 faces) on 16 vCPUs (AMD EPYC), summing to 4.1 min.", "r²SCAN relaxation in a fixed cell, 3 runs (cell with vacuum): from 10 s (10 atoms, 121 k-points, 4 steps) to 2.4 min (40 atoms, 33 k-points, 4 steps) on 16 vCPUs, summing to 3.8 min.", "r²SCAN single point, 5 runs: from 14 s (10 atoms, 1,024 k-points) to 52 s (40 atoms, 64 k-points, cell with vacuum) on 16 vCPUs, summing to 2.5 min.", "r²SCAN single point (10 atoms, 256 k-points, cell with vacuum): 82 s on 4 vCPUs (Intel Xeon).", "Together these used 2.9 vCPU-hours.", "These runs were for 3 cuts of its faces together."]}}